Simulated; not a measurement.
{"formula": "LaCeAsO2", "space_group": "I4mm", "property": "Bader charges", "method": {"name": "r²SCAN, with Bader's analysis of the density", "program": "our DFT code", "known_error": "In our tests on over 100 crystals, our DFT code's and VASP's mean charges of an element differed by 0.01 e in the median, and by about 0.3 e at most, in perchlorates, where our DFT code's match a calculation with all the electrons."}, "notes": ["A Bader charge is not an oxidation state: in a salt it's usually smaller, and in an alloy it also counts how the atoms share the space.", "Our own script averages the atoms' charges, and gives any maximum of the density on a bond between two like atoms of a non-metal or metalloid to those atoms."], "caution": "The crystal's structure or ground state is in some doubt; see the notes after the results.", "values": {"mean_charges_e": {"La": 1.96, "Ce": 2.08, "As": -1.47, "O": -1.28}, "mean_basin_volumes_Å3": {"La": 19.7, "Ce": 17.9, "As": 33.9, "O": 12.4}}, "structure": {"cell": {"a": 3.912, "c": 12.587}, "sites": [["La", "2a", 0, 0, 0], ["Ce", "2a", 0, 0, 0.2974], ["As", "2a", 0, 0, 0.6544], ["O", "4b", 0, 0.5, 0.3907]], "relaxed_in": "r²SCAN", "starting_structure": "a calculated one from the Alexandria database"}, "ground_state": {"method": "r²SCAN", "program": "our DFT code", "energy_above_hull_meV_per_atom": 25, "magnetic_order": "none"}, "notes_on_the_results": {"notes": ["The remaining notes are on the crystal's structure and ground state.", "One compound that might be among its lowest competing phases, Ce₁₆O₂₇ (from the Materials Project, space group P1, with 86 atoms in its primitive cell), went uncalculated, so the energy above the hull may be too low.", "In r²SCAN, a gap as narrow as this crystal's is often half the real one, or less."]}, "run_times": {"this_property": ["Our DFT code, r²SCAN single point with Bader charges (5 atoms, 400 k-points): 27 s on 4 vCPUs (Intel Xeon)."]}}